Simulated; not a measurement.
{"formula": "Li2Ge3Br8", "space_group": "C2/m", "property": "spin–orbit splittings at the band edges", "method": {"name": "r²SCAN with spin–orbit coupling", "program": "dft", "known_error": "In our tests on 11 semiconductors with no atom heavier than tellurium, r²SCAN's split-off energies were typically 5% under the measured ones (in Carrier and Wei, arXiv:cond-mat/0403409), while its gaps are usually too narrow, and its spin splittings have had only one test against measurement (Sakano et al., arXiv:1205.3005)."}, "notes": ["The bands, and so the gap, were made self-consistent with spin–orbit coupling, with no atom moved.", "The crystal has an inversion, which with time reversal keeps every level twofold, so no band's spins are split.", "Coordinates of k are in the reciprocal axes of the conventional cell.", "The remaining notes are on the crystal's structure and ground state.", "The gap of a halide in r²SCAN+rVV10 is typically 25 to 35% too narrow, by our tests."], "structure": {"cell": {"a": 13.674, "b": 7.9, "c": 6.854, "beta": 109.93}, "sites": [["Li", "4i", 0.248, 0, 0.4814], ["Ge", "2a", 0, 0, 0], ["Ge", "4h", 0, 0.2592, 0.5], ["Br", "4i", 0.132, 0, 0.7639], ["Br", "4i", 0.3751, 0, 0.2608], ["Br", "8j", 0.1286, 0.2464, 0.2574]], "relaxed_in": "r²SCAN+rVV10", "starting_structure": "a calculated one from the Alexandria database"}, "values": {"r²SCAN_gap_without_the_coupling_eV": 2.81, "r²SCAN_gap_with_the_coupling_eV": 2.78, "valence_top_at": "near k = (1, 0.21, 0)", "conduction_bottom_at": "zone-boundary point k = (1, 0, 0)", "valence_spin_splitting_meV": 0, "valence_spin_splitting_coefficient_α_eV_Å": 0, "conduction_spin_splitting_meV": 0, "conduction_spin_splitting_coefficient_α_eV_Å": 0}, "ground_state": {"method": "r²SCAN+rVV10", "program": "dft", "energy_above_hull_meV_per_atom": 23, "magnetic_order": "none"}, "notes_on_the_results": {"notes": ["Without the coupling, neither edge is a threefold level that lies clear of the other bands, so no split-off energy is given."]}, "run_times": {"this_property": ["r²SCAN single point (13 atoms, 30 k-points): 8 s on 4 vCPUs (Intel Xeon).", "r²SCAN single point (13 atoms, 126 k-points): 11 s on 16 vCPUs (Intel Xeon).", "r²SCAN single point with band energies (13 atoms, 30 k-points, bands at 82 k-points): 36 s on 16 vCPUs (Intel Xeon).", "r²SCAN single point with band energies, 2 runs (13 atoms, 30 k-points): 13 s (bands at 26 k-points) and 13 s (bands at 17 k-points) on 4 vCPUs (Intel Xeon).", "r²SCAN+SOC single point with band energies (13 atoms, 30 k-points, with a search for the band edges over many further k-points): 21 s on 16 vCPUs (Intel Xeon).", "Together these used 20 vCPU-minutes."]}}